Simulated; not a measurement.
{"material": "amorphous SiO₂/largely crystalline HfO₂ with an oxide layer of 75% Ga and 25% La", "family": "dipole layers between amorphous silica and largely crystalline hafnia", "design": {"dopant": "Ga", "codopant": "La", "share": 25}, "added_cations_1e14_per_cm2": {"Ga": 5.44, "La": 1.81}, "method": "Learned potentials made this structure. NEP89 quenched the two films, and PET-MAD relaxed them, and then, with every mass set to 25 u, melted the middle of the stack at 5000 K, held it at 3200 K for 4.5 ps, cooled it to 1400 K in 9 ps and then to 100 K, and relaxed it. r²SCAN at 500 eV (PAW, Γ point, dipole correction) then relaxed it for up to 12 steps, towards 0.12 eV/Å. Atoms tagged 0 stayed where the potentials put them, and those tagged 2 moved as one body. The undoped stacks' and crystalline oxides' values were calculated beforehand in the DFT code, with the same PAW files. A threshold shift is the vacuum step of a blank, which is the same stack with a layer of HfO₂, less this stack's.", "check_against_measurements": "This method missed its check: for six elements, differences between mean shifts were 0.32 V off, where 0.25 was allowed and predicting no change gives 0.44. That supports a large change's direction, and not its size. The other quantities are unchecked. No measured shift was compared for Ga.", "limits": "There is no silicon channel, gate metal or fixed charge, and the layer was put at the interface by hand. The potentials have no explicit long-range electrostatics. PET-MAD's energies favour large dipoles more than r²SCAN's do, so it probably exaggerates differences between layers. The slab's free faces can set its gap. The melt's height is fixed by an assumed volume for each oxide, which the added thickness mostly repeats.", "note": "This is one small glass. Its step scatters from glass to glass by 0.6 to 1.2 V, depending on the layer, so only the mean of many is a prediction. A state's shares are as the DFT code divides it among the atoms, and another division would give other shares.", "zero_of_the_shifts": "The blank only adds HfO₂ to HfO₂, which should shift nothing, yet its vacuum step lies 0.26 ± 0.05 V from that of the stack with no layer, for an unknown cause. So the zero of these shifts is unsure by about that much, and those from the blank were mostly more negative than the measured ones. This layer's mean shift is negative from the blank and positive from the stack with no layer, so the calculation doesn't show which way it moves a threshold.", "threshold_shift_of_all_cells_V": {"mean": -0.151, "standard_error": 0.07, "cells": 128, "mean_from_the_stack_with_no_layer": 0.114}, "r2SCAN": {"vacuum_step_hafnia_less_silica_eV": -2.01, "slab_gap_eV": 3.717, "highest_filled_state_shares": {"O": 0.95, "Si": 0.0, "Hf": 0.01, "Ga": 0.04, "La": 0.0}, "lowest_empty_state_shares": {"O": 0.39, "Si": 0.0, "Hf": 0.61, "Ga": 0.0, "La": 0.0}, "threshold_shift_V": 0.465, "largest_force_left_eV_per_angstrom": 0.104, "dopants": {"Ga": {"effective_coordination_number": 3.96, "oxygen_bond_angstrom": 1.866, "share_of_its_oxygens_on_Si": 0.42, "share_of_its_oxygens_on_Hf": 0.42}, "La": {"effective_coordination_number": 5.34, "oxygen_bond_angstrom": 2.438, "share_of_its_oxygens_on_Si": 0.6, "share_of_its_oxygens_on_Hf": 0.4}}, "Si_O_Si_bridges": 40, "oxygens_on_one_Si": 16, "O_O_bonds": 0}, "structure_from_the_learned_potentials": {"cell_angstrom": [10.5, 10.5, 29.0], "elements": "O Si Si Si O O O Si O O O O O O O Si O O Si Si O O Si O O Si O O Si O Si O Si O Si O O O Si O O O O O Si Si O O O Si O O O O Si O O Si O O O O O Si O Si O Si Si Si O O O O O Hf O Hf O O Hf Hf Hf Hf Hf O O O Hf O O O O Hf O Hf O O O O O O O O O O O O O Hf O Hf Hf O Hf Hf O O O O Hf Hf O O O Hf O O Hf O Hf Hf Hf O O O Hf O O O O Hf O O O Ga Ga Ga O O La O O Ga O Ga O La O Ga O O O O", "tags": "11101010011010101100010010001110100001111110111101101010100001010011101011112111111121212122222122121222122212212221111121112221112222112212212111111111111111111111", "positions_angstrom": [[10.356, 7.436, 10.974], [6.38, 8.519, 10.454], [10.096, 7.499, 12.57], [6.634, 8.382, 7.511], [6.974, 5.241, 14.28], [3.826, 2.789, 8.826], [9.452, 0.55, 11.755], [9.465, 2.589, 8.279], [0.504, 2.255, 7.815], [9.562, 4.572, 14.204], [0.878, 5.246, 9.857], [0.215, 10.23, 7.773], [4.896, 8.658, 11.101], [9.564, 5.928, 6.092], [7.915, 2.505, 12.107], [0.152, 10.073, 6.137], [9.56, 8.986, 13.047], [6.659, 4.656, 11.502], [8.408, 1.641, 5.842], [4.251, 2.934, 7.287], [5.741, 6.997, 7.513], [2.395, 9.17, 11.249], [5.97, 5.375, 7.434], [7.142, 5.053, 6.37], [6.618, 6.948, 10.386], [5.689, 0.572, 6.104], [8.088, 7.968, 6.968], [10.138, 7.206, 8.402], [2.288, 0.289, 11.227], [3.155, 6.57, 11.174], [7.153, 5.462, 10.193], [8.391, 1.663, 7.477], [4.13, 2.437, 10.342], [6.766, 9.087, 8.953], [2.854, 0.858, 6.15], [1.548, 0.157, 5.478], [4.211, 0.313, 5.434], [1.272, 0.78, 10.011], [10.173, 6.327, 9.787], [4.446, 9.071, 17.666], [3.297, 3.513, 11.258], [7.651, 0.165, 13.67], [3.715, 0.947, 10.793], [4.683, 4.481, 6.987], [8.414, 9.981, 12.442], [3.489, 8.048, 11.69], [3.469, 7.874, 13.355], [9.237, 2.348, 9.829], [3.076, 2.492, 6.225], [8.469, 5.8, 14.21], [8.755, 5.546, 10.034], [6.43, 4.784, 8.87], [7.424, 9.28, 11.417], [9.149, 4.119, 7.883], [4.692, 10.455, 16.751], [2.651, 0.53, 7.76], [9.533, 9.854, 16.302], [9.586, 7.378, 6.869], [9.504, 0.503, 5.444], [8.792, 3.213, 5.443], [6.974, 1.133, 5.254], [5.725, 2.474, 10.565], [6.045, 9.573, 6.599], [6.45, 3.096, 11.865], [5.433, 1.809, 7.141], [8.686, 4.574, 6.389], [1.965, 0.826, 12.709], [9.286, 2.116, 11.393], [0.27, 3.805, 13.47], [1.196, 0.878, 8.394], [5.343, 5.172, 16.623], [10.424, 8.464, 5.971], [7.049, 7.848, 17.842], [1.987, 8.345, 16.096], [1.543, 7.742, 20.133], [6.686, 1.485, 14.835], [10.208, 1.314, 21.931], [3.096, 4.89, 19.651], [6.233, 0.204, 16.334], [3.16, 3.568, 18.262], [3.389, 1.474, 19.494], [10.262, 3.455, 19.616], [8.941, 8.092, 16.916], [6.824, 9.058, 19.598], [6.708, 5.093, 23.32], [1.532, 2.472, 20.11], [4.959, 9.045, 23.684], [2.032, 10.377, 19.028], [4.959, 7.677, 22.214], [1.518, 4.73, 12.852], [3.203, 3.843, 21.734], [6.708, 6.561, 21.925], [10.211, 3.842, 21.737], [10.207, 5.092, 23.323], [3.206, 1.313, 21.929], [4.999, 3.337, 17.391], [4.955, 3.796, 23.684], [1.46, 9.042, 23.686], [5.053, 2.643, 15.578], [10.207, 6.561, 21.929], [5.079, 7.807, 19.93], [1.46, 3.795, 23.696], [1.457, 0.984, 23.746], [8.458, 0.988, 23.745], [9.891, 1.88, 18.252], [8.454, 6.24, 23.743], [6.715, 3.84, 21.737], [4.959, 0.986, 23.738], [4.85, 2.715, 20.123], [4.958, 2.427, 22.213], [6.715, 9.09, 21.731], [0.342, 0.102, 17.84], [1.457, 7.676, 22.211], [1.456, 6.238, 23.744], [8.458, 7.679, 22.212], [10.247, 6.973, 19.517], [6.862, 3.035, 18.13], [10.444, 6.638, 17.514], [4.881, 7.381, 15.663], [5.317, 5.203, 19.137], [10.208, 10.339, 23.317], [5.156, 6.922, 17.689], [8.165, 2.014, 15.932], [4.213, 1.266, 17.631], [3.209, 6.562, 21.929], [6.71, 10.342, 23.316], [10.21, 9.091, 21.73], [8.433, 2.732, 20.188], [7.079, 4.238, 19.736], [8.358, 7.771, 20.144], [1.457, 2.429, 22.22], [8.46, 2.431, 22.218], [3.207, 10.338, 23.316], [8.463, 3.796, 23.695], [1.368, 0.707, 16.364], [1.081, 5.124, 19.581], [3.207, 5.091, 23.321], [6.711, 1.313, 21.926], [0.956, 2.738, 14.445], [4.959, 6.238, 23.746], [8.461, 9.045, 23.687], [3.269, 8.844, 19.528], [3.207, 9.09, 21.729], [3.148, 6.622, 18.314], [7.581, 0.124, 18.772], [2.21, 5.023, 11.047], [3.508, 8.553, 15.097], [5.322, 5.726, 14.806], [4.531, 10.396, 19.943], [2.143, 5.491, 15.592], [0.364, 0.411, 14.47], [3.991, 5.122, 13.748], [8.792, 6.551, 12.807], [2.344, 6.16, 13.886], [3.939, 10.313, 15.309], [1.688, 6.699, 16.808], [8.691, 6.883, 15.401], [3.316, 2.846, 13.809], [10.391, 3.032, 12.085], [8.037, 1.57, 17.728], [0.865, 7.23, 13.484], [10.056, 8.803, 18.558], [5.689, 2.567, 13.185], [8.877, 5.131, 19.406]]}, "structure_after_r2SCAN": {"cell_angstrom": [10.5, 10.5, 29.0], "elements": "O Si Si Si O O O Si O O O O O O O Si O O Si Si O O Si O O Si O O Si O Si O Si O Si O O O Si O O O O O Si Si O O O Si O O O O Si O O Si O O O O O Si O Si O Si Si Si O O O O O Hf O Hf O O Hf Hf Hf Hf Hf O O O Hf O O O O Hf O Hf O O O O O O O O O O O O O Hf O Hf Hf O Hf Hf O O O O Hf Hf O O O Hf O O Hf O Hf Hf Hf O O O Hf O O O O Hf O O O Ga Ga Ga O O La O O Ga O Ga O La O Ga O O O O", "tags": "11101010011010101100010010001110100001111110111101101010100001010011101011112111111121212122222122121222122212212221111121112221112222112212212111111111111111111111", "positions_angstrom": [[10.4, 7.475, 10.952], [6.449, 8.544, 10.461], [10.178, 7.567, 12.55], [6.634, 8.382, 7.511], [7.092, 5.321, 14.301], [3.826, 2.789, 8.826], [9.515, 0.646, 11.797], [9.465, 2.589, 8.279], [0.504, 2.255, 7.815], [9.685, 4.681, 14.233], [0.92, 5.275, 9.876], [0.215, 10.23, 7.773], [4.975, 8.708, 11.111], [9.564, 5.928, 6.092], [7.96, 2.574, 12.144], [0.152, 10.073, 6.137], [9.651, 9.058, 13.02], [6.677, 4.682, 11.49], [8.408, 1.641, 5.842], [4.251, 2.934, 7.287], [5.741, 6.997, 7.513], [2.456, 9.217, 11.215], [5.97, 5.375, 7.434], [7.142, 5.053, 6.37], [6.674, 6.97, 10.392], [5.689, 0.572, 6.104], [8.088, 7.968, 6.968], [10.138, 7.206, 8.402], [2.337, 0.335, 11.204], [3.213, 6.632, 11.178], [7.181, 5.477, 10.177], [8.391, 1.663, 7.477], [4.186, 2.465, 10.333], [6.766, 9.087, 8.953], [2.854, 0.858, 6.15], [1.548, 0.157, 5.478], [4.211, 0.313, 5.434], [1.29, 0.807, 10.012], [10.204, 6.342, 9.789], [4.616, 9.258, 17.615], [3.39, 3.566, 11.256], [7.699, 0.196, 13.657], [3.764, 0.976, 10.766], [4.683, 4.481, 6.987], [8.483, 10.035, 12.431], [3.558, 8.114, 11.675], [3.551, 7.983, 13.34], [9.244, 2.384, 9.84], [3.076, 2.492, 6.225], [8.58, 5.897, 14.232], [8.789, 5.548, 10.042], [6.43, 4.784, 8.87], [7.52, 9.319, 11.388], [9.149, 4.119, 7.883], [4.854, 10.637, 16.706], [2.651, 0.53, 7.76], [9.711, 9.992, 16.266], [9.586, 7.378, 6.869], [9.504, 0.503, 5.444], [8.792, 3.213, 5.443], [6.974, 1.133, 5.254], [5.789, 2.478, 10.532], [6.045, 9.573, 6.599], [6.485, 3.123, 11.835], [5.433, 1.809, 7.141], [8.686, 4.574, 6.389], [2.027, 0.883, 12.684], [9.331, 2.204, 11.41], [0.364, 3.914, 13.459], [1.196, 0.878, 8.394], [5.484, 5.351, 16.616], [10.424, 8.464, 5.971], [7.244, 8.047, 17.818], [2.174, 8.511, 16.076], [1.783, 7.962, 20.102], [6.821, 1.603, 14.786], [10.458, 1.562, 21.89], [3.343, 5.126, 19.613], [6.402, 0.382, 16.325], [3.396, 3.775, 18.256], [3.605, 1.687, 19.462], [10.503, 3.679, 19.556], [9.135, 8.234, 16.887], [7.058, 9.282, 19.552], [6.958, 5.341, 23.278], [1.754, 2.694, 20.079], [5.209, 9.293, 23.643], [2.246, 10.6, 18.986], [5.209, 7.925, 22.172], [1.619, 4.818, 12.838], [3.453, 4.091, 21.692], [6.957, 6.809, 21.884], [10.461, 4.09, 21.695], [10.457, 5.34, 23.281], [3.456, 1.562, 21.887], [5.222, 3.508, 17.365], [5.205, 4.044, 23.643], [1.71, 9.29, 23.644], [5.256, 2.826, 15.559], [10.457, 6.81, 21.888], [5.31, 8.042, 19.896], [1.71, 4.043, 23.655], [1.707, 1.233, 23.705], [8.707, 1.236, 23.704], [10.122, 2.098, 18.177], [8.704, 6.488, 23.702], [6.965, 4.089, 21.695], [5.209, 1.234, 23.697], [5.111, 2.912, 20.07], [5.208, 2.675, 22.171], [6.965, 9.338, 21.689], [0.549, 0.28, 17.784], [1.707, 7.925, 22.169], [1.706, 6.486, 23.702], [8.708, 7.927, 22.17], [10.49, 7.18, 19.487], [7.114, 3.24, 18.06], [10.637, 6.784, 17.486], [5.061, 7.547, 15.618], [5.552, 5.421, 19.132], [10.458, 10.587, 23.275], [5.366, 7.119, 17.648], [8.357, 2.13, 15.819], [4.376, 1.451, 17.583], [3.459, 6.81, 21.888], [6.96, 10.59, 23.274], [10.46, 9.339, 21.688], [8.682, 2.95, 20.147], [7.316, 4.436, 19.68], [8.603, 8.011, 20.108], [1.707, 2.678, 22.179], [8.71, 2.679, 22.176], [3.457, 10.586, 23.274], [8.713, 4.044, 23.653], [1.546, 0.827, 16.286], [1.321, 5.345, 19.552], [3.456, 5.339, 23.279], [6.961, 1.561, 21.884], [1.063, 2.846, 14.419], [5.209, 6.487, 23.705], [8.711, 9.293, 23.645], [3.488, 9.066, 19.479], [3.457, 9.338, 21.687], [3.368, 6.83, 18.287], [7.861, 0.316, 18.698], [2.291, 5.072, 11.026], [3.679, 8.712, 15.056], [5.441, 5.856, 14.786], [4.762, 10.614, 19.882], [2.285, 5.633, 15.574], [0.437, 0.524, 14.406], [4.112, 5.243, 13.734], [8.877, 6.629, 12.817], [2.458, 6.276, 13.858], [4.138, 10.478, 15.247], [1.873, 6.865, 16.779], [8.812, 6.996, 15.41], [3.417, 2.971, 13.835], [10.429, 3.141, 12.09], [8.276, 1.771, 17.638], [0.957, 7.314, 13.452], [10.313, 8.964, 18.496], [5.715, 2.58, 13.142], [9.1, 5.342, 19.376]]}, "run_times": ["melt and quench of 2 cells with the learned potential PET-MAD, 64 runs (164 atoms): 2,254 to 5,695 s each on 4 vCPUs (AMD EPYC, Intel Xeon).", "r²SCAN relaxation, 128 runs (164 atoms): 129 to 1,368 s each on 16 vCPUs (AMD EPYC, Intel Xeon).", "HSE06 single point, 4 runs (164 atoms): 398 to 776 s each on 16 vCPUs (AMD EPYC)."]}